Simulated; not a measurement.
{"formula": "HgScPuO6", "space_group": "P-31c", "property": "electric field gradients and quadrupole couplings", "method": {"name": "r²SCAN", "program": "dft", "known_error": "These runs use the DFT code's usual PAW data, as the ground state did."}, "notes": ["The gradients are for atoms at rest. Vzz is the tensor's principal value of largest size. A coupling is the size of eQVzz/h, for the isotope's tabulated quadrupole moment Q (Stone, IAEA, INDC(NDS)-0833, 2021).", "Spin–orbit coupling is left out, which can move the gradients at and beside Hg and Pu. In our tests it moved some heavy elements' by next to nothing, and Bi's in Bi₂Se₃ by over half.", "We haven't compared a gradient at Hg with measurement, so the known error doesn't cover it.", "The gradients are those of the magnetic state, whose order, uneven filling of the orbitals or slight distortion can give a site a gradient or an asymmetry that the structure's symmetry forbids. Where it makes a site's atoms differ, the largest is given. An NQR line leaves out the hyperfine field of that order, which would split it.", "The remaining notes are on the crystal's structure and ground state.", "A partly filled 5f shell has several states in r²SCAN, and a calculation can end in one that is up to 0.1 eV per atom above the lowest, with another gap and another ranking of the magnetic orders.", "r²SCAN puts the filled 5f levels of plutonium too high and the empty ones too low, so the real gap may be much wider than r²SCAN's, as it was by 1.5 to 2 eV in our tests of three dioxides.", "With spin–orbit coupling a gap in r²SCAN is usually too narrow, so it needn't be nearer the real one than the gap without.", "r²SCAN can choose the wrong magnetic order, or give one to a crystal that really has none."], "caution": "The crystal's structure or ground state is in some doubt; see the notes after the results.", "structure": {"cell": {"a": 5.504, "c": 9.452}, "sites": [["Hg", "2b", 0, 0, 0], ["Sc", "2c", "1/3", "2/3", 0.25], ["Pu", "2d", "2/3", "1/3", 0.25], ["O", "12i", 0.0149, 0.3691, 0.6384]], "relaxed_in": "r²SCAN", "starting_structure": "a calculated one from the Alexandria database"}, "values": {"sites": {"Hg": {"Vzz_1e21_V_per_m2": 2.23, "asymmetry": 0.0, "Vzz_axis": "along c", "isotope": "201Hg", "quadrupole_coupling_size_MHz": 20.9, "highest_NQR_line_MHz": 10.5}, "Sc": {"Vzz_1e21_V_per_m2": 2.61, "asymmetry": 0.0, "isotope": "45Sc", "quadrupole_coupling_size_MHz": 13.9, "highest_NQR_line_MHz": 2.98}, "Pu": {"Vzz_1e21_V_per_m2": null}, "O": {"Vzz_1e21_V_per_m2": 5.13, "asymmetry": 0.63, "isotope": "17O", "quadrupole_coupling_size_MHz": 3.17, "highest_NQR_line_MHz": 0.893}}}, "ground_state": {"method": "r²SCAN", "program": "dft", "energy_above_hull_meV_per_atom": 109, "magnetic_order": "antiferromagnetic", "kind_of_order_is_decided_in_this_method": false}, "notes_on_the_results": {"notes": ["In 10²¹ V/m², Vzz comes out as +22.3 (asymmetry 0.00) at Pu. That isn't given as a value, since the f shell may be partly filled, and this calculation can't be relied on for which of its orbitals are filled.", "The remaining notes are on the crystal's structure and ground state.", "The ground state's moments on plutonium are the spins alone, without the orbital moments that spin–orbit coupling brings. The real moments on plutonium, and their order, may be quite different, or they may vanish.", "The magnetic order is undecided, since the lowest states are too close to rank with confidence.", "The gap depends on the order: in r²SCAN and on the same k-points, another state, with a net moment of 1.0 μB per formula unit, has a gap that is 0.10 eV narrower."]}, "run_times": {"this_property": ["r²SCAN single point with electric field gradients (18 atoms, 196 k-points, spin-polarised): 84 s on 4 vCPUs (Intel Xeon)."]}}